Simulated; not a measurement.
{"formula": "KZnAs", "space_group": "P6_3/mmc", "property": "infrared spectrum", "method": {"name": "r²SCAN+rVV10, from the harmonic vibrations at Γ and the Born charges, with the response to a field in r²SCAN", "program": "dft", "known_error": "In our tests of r²SCAN on 200 measured infrared and Raman lines of 41 crystals, half of the frequencies were within 1.6% and nine in ten within 7%, soft ones worst, but no intensity was compared with a measurement."}, "notes": ["By symmetry, the optical modes are 2E2g, seen in Raman spectra alone; 2A2u + 2E1u, seen in infrared spectra alone; and 2B1g + B2u + E2u, seen in neither.", "Only a few kinds of bond are examined in naming a mode's motion, so it may also stretch others.", "The lines are at their harmonic, transverse frequencies. Stability away from Γ wasn't calculated. Intensities are areas, averaged over directions and for a mole of the formula as it's written. A relative one has the largest as 100, and is null where symmetry forbids the line. Brackets give the direction of the field that is absorbed. Only the main shares of the kinetic energy are given."], "caution": "The crystal's structure or ground state is in some doubt; see the notes after the results.", "values": {"infrared_active_lines": 4, "strongest_line_cm-1": 245, "its_intensity_km_per_mol": 423, "total_intensity_km_per_mol": 537, "highest_polar_longitudinal_frequency_cm-1": 272, "lines": [{"frequency_cm-1": 51, "symmetry": "E2g", "relative_intensity": null, "raman_active": true, "kinetic_energy": "As 52%, Zn 48%"}, {"frequency_cm-1": 77, "symmetry": "B1g", "relative_intensity": null, "raman_active": false, "kinetic_energy": "Zn 59%, As 41%"}, {"frequency_cm-1": 94, "symmetry": "E2u", "relative_intensity": null, "raman_active": false, "kinetic_energy": "K 100%"}, {"frequency_cm-1": 102, "symmetry": "A2u (∥ c)", "relative_intensity": 4, "raman_active": false, "kinetic_energy": "As 52%, Zn 47%"}, {"frequency_cm-1": 105, "symmetry": "E1u (⊥ c)", "relative_intensity": 11, "raman_active": false, "kinetic_energy": "K 78%"}, {"frequency_cm-1": 111, "symmetry": "B1g", "relative_intensity": null, "raman_active": false, "kinetic_energy": "As 59%, Zn 41%"}, {"frequency_cm-1": 146, "symmetry": "A2u (∥ c)", "relative_intensity": 12, "raman_active": false, "kinetic_energy": "K 77%, Zn 17%"}, {"frequency_cm-1": 161, "symmetry": "B2u", "relative_intensity": null, "raman_active": false, "kinetic_energy": "K 100%"}, {"frequency_cm-1": 245, "symmetry": "E1u (⊥ c)", "relative_intensity": 100, "raman_active": false, "kinetic_energy": "Zn 52%, As 48%", "motion": "stretches Zn–As"}, {"frequency_cm-1": 245, "symmetry": "E2g", "relative_intensity": null, "raman_active": true, "kinetic_energy": "Zn 52%, As 48%", "motion": "stretches Zn–As"}]}, "structure": {"cell": {"a": 4.196, "c": 10.109}, "sites": [["K", "2a", 0, 0, 0], ["Zn", "2c", "1/3", "2/3", 0.25], ["As", "2d", "1/3", "2/3", 0.75]], "relaxed_in": "r²SCAN+rVV10", "starting_structure": "a measured one from the Crystallography Open Database"}, "ground_state": {"method": "r²SCAN+rVV10", "program": "dft", "energy_above_hull_meV_per_atom": 0, "magnetic_order": "none"}, "notes_on_the_results": {"notes": ["The Born charges, as means over directions and each element's atoms, are 1.06 for K, 1.51 for Zn and −2.58 for As. A line's dipole needn't follow from the mean Born charges, since their principal values run from −0.05 to 2.30 for Zn and from −3.22 to −1.28 for As.", "The remaining notes are on the crystal's structure and ground state.", "At its size, the gap in r²SCAN+rVV10 is typically 20 to 40% too narrow, by our tests, and can be under half the real one."]}, "run_times": {"this_property": ["r²SCAN+rVV10 finite-difference Γ-point phonons with their ground state (6 atoms, 192 k-points): 20 s on 16 vCPUs (AMD EPYC).", "r²SCAN DFPT permittivity and Born charges with their ground state (6 atoms, 192 k-points, 500-point k-mesh for the density and further k-points of its own for the field's response): 2.4 min on 4 vCPUs (AMD EPYC).", "Together these used 15 vCPU-minutes."]}}